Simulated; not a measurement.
{"step": "Al(CH3CH(CH2)CH3)3Cl* + Ni(tmeda)Cl* → Ni(CH3CH(CH2)CH3)(tmeda)Cl* + Al(CH3CH(CH2)CH3)2Cl*", "abbreviations": {"CH3CH(CH2)CH3": "isobutyl, C4H9", "tmeda": "tetramethylethylenediamine, C6H16N2"}, "face": "Ni₂Al₃(10-11)", "about": "Part of a network of reactions for the thermal atomic layer deposition of Ni2Al3 on itself. The slab was cut from the crystal at rev-vdW-DF2's lattice (a = 4.023, c = 4.895 Å), and is 8.5 Å thick, with its lowest 56% of atoms held and Al outermost. In rev-vdW-DF2 it had the lowest surface energy of 27 endings of 9 low-index faces that aren't polar, each in its smallest cell, at chemical potentials midway between those of the film's equilibria with its two neighbouring solids. In rev-vdW-DF2's tests of this slab with Cl, CO and an adatom, a finer k-mesh than the energies' moved an energy of adsorption by up to 0.01 eV (0.9%), a wider cell (where the site was the same) by 0.01 eV (0.9%), and more held layers by 0.04 eV (2.9%), where the percentages are of those energies' mean size.", "method": "Plane-wave PAW DFT in our DFT code. rev-vdW-DF2 made the structures and vibrations, from starts that learned potentials proposed, and r²SCAN+rVV10, optB88-vdW and RPBE are single points on those structures. optB88-vdW is close kin to rev-vdW-DF2, so their agreement shows little, and RPBE has no dispersion, so it binds large fragments too weakly. A star marks what is adsorbed. Each fragment is alone in its cell on a clean face, where a film that grows is crowded and rough. Energies are electronic, with no zero-point energy unless they say so. The slab is Al96Ni48, with its lowest 80 atoms held, in a cell of 1.93 nm² by 30 Å, with a dipole correction. Its k-mesh is 2×2 shifted for structures and 3×3 for energies, which are extrapolated from a Gaussian smearing of 0.2 eV. Each energy had a search for lower electronic states. rev-vdW-DF2's also tested for a magnet, and the other methods have spin only where it found one. Wavenumbers are with the slab held still, so by the reduced mass the stretch of a bond to one of its atoms is too low, by up to about half where that atom is much the lighter. Reactants and products are each at their lowest found, and apart, from runs that aren't among those timed here. Atoms count as bonded within 1.22 times the sum of their covalent radii plus 0.1 Å, and hollows of different stacking aren't told apart.", "search": "The learned potential PET-MAD began 36 scans and 80 guesses with the bonds half made, and refined the lowest. Another learned potential climbed from 32 copies of the lowest tops. DFT tried 1 of the lowest paths, and a lower one may exist. Moves between sites and conformers are taken to be faster than the step. One calculator jumped between all these structures, which is the likely cause of any warning on its trajectory's energy.", "known_errors": ["Against 15 barriers of small molecules on Ru, Rh, Ir and NiAl, derived from measurements (three are those of functionals that match molecular beams, one of them RPBE), the mean absolute error was 0.41 eV (46% of the mean size) in rev-vdW-DF2, 0.50 (55%) in r²SCAN+rVV10, 0.35 (39%) in optB88-vdW and 0.16 (18%) in RPBE. On average rev-vdW-DF2 put the 7 from the gas 0.56 eV (77%) too low, the 5 splittings on the surface 0.29 eV (31%) too low and the 3 recombinations 0.28 eV (22%) too high. In rev-vdW-DF2, 29 differences between them of over 0.2 eV (0.87 on average) were 58% off, and 86% had the right sign. So rev-vdW-DF2 missed our pass mark (0.2 eV and 25%, with differences under 50% off and 85% right in sign). RPBE met it. Trends between faces are barely tested. No measured case had a halogen, a precursor or a large ligand, or was on Mo or a silicide.", "In all 26 whole reactions that were checked against tabulated enthalpies (of metal halides, carbonyls and RuO₄), all four methods put the way from the gaseous precursor to the film too far uphill, by a mean 1.6 to 1.9 eV a molecule (47% to 57% of the mean size). Their spread doesn't show this error, and how it's shared among the steps is unknown.", "A random 162 steps were searched again on PET-MAD alone, about three times as hard and from another seed. In rev-vdW-DF2 its top was over 0.1 eV lower (about 14% of a typical barrier) in 24, and that much higher in 11. Only 10 of the lower ones were converged saddles that lead to the products, and those were at most 0.5 eV lower.", "As a test of the program alone, VASP made r²SCAN+rVV10 single points on the same structures for 1099 steps of smaller fragments without spin. Its barriers differed from our DFT code's by a mean 0.004 eV (0.6% of their mean size), and by at most 0.03."], "outcome": "On the lowest proposed path DFT couldn't converge this step's saddle, so the barrier is only an estimate, which may be too high or too low. The top is no stationary point: DFT relaxed it with its reacting coordinates held where PET-MAD's path was highest, and with springs on any other bond within the adsorbate that was about to part. Its distances from the slab were held too, as a first relaxation slid away from that point or was otherwise unsound. ", "reaction_energy_eV": {"rev-vdW-DF2": 2.76, "r²SCAN+rVV10": 2.56, "optB88-vdW": 2.72, "RPBE": 2.61, "range": "0.20 eV, 8% of their mean size (0.20 eV without RPBE)", "signs": "agree"}, "in_rev-vdW-DF2": {"apart": {"Al(CH3CH(CH2)CH3)3Cl*": "Cl to 1 Al", "Ni(tmeda)Cl*": "Ni to 4 Al; N to 1 Al; Cl to 1 Al", "Al(CH3CH(CH2)CH3)2Cl*": "Al to 1 Al; Cl to 1 Al", "Ni(CH3CH(CH2)CH3)(tmeda)Cl*": "C to 1 Al; Cl to 1 Al"}, "at_the_top": {"bonds_to_the_slab_Å": {"Cl41–Al(s)": [2.36], "Ni42–Al(s)": [2.33, 2.38, 2.49, 2.52], "Ni42–Ni(s)": [2.68], "N58–Al(s)": [2.34], "Cl67–Al(s)": [2.44]}, "own_bonds_Å": {"Al1–C2": 1.98, "C2–C5": 1.53, "C5–C7": 1.53, "C5–C11": 1.53, "Al1–C15": 2.5, "C15–C18": 1.5, "C18–C20": 1.55, "C18–C24": 1.53, "Al1–C28": 1.99, "C28–C31": 1.54, "C31–C33": 1.53, "C31–C37": 1.53, "Al1–Cl41": 2.31, "Ni42–N47": 2.07, "C43–N47": 1.48, "N47–C48": 1.49, "N47–C52": 1.49, "C52–C55": 1.52, "C55–N58": 1.5, "N58–C59": 1.49, "N58–C63": 1.48, "Ni42–Cl67": 2.29}, "bader_charge_e": -2.8, "bader_charges_e": {"Al1": 2.19, "C2": -0.66, "C5": 0.09, "C7": 0.01, "C11": 0.03, "C15": -0.57, "C18": 0.07, "C20": 0.01, "C24": 0.02, "C28": -0.66, "C31": 0.09, "C33": 0.02, "C37": 0.02, "Cl41": -0.89, "Ni42": -1.01, "C43": 0.28, "N47": -0.92, "C48": 0.28, "C52": 0.29, "C55": 0.28, "N58": -1.05, "C59": 0.26, "C63": 0.24, "Cl67": -0.72}, "work_function_eV": {"clean": 3.88, "with_it": 3.3}, "d_band_centre_of_the_bonded_atoms_when_clean_eV": -2.23, "largest_move_of_a_slab_atom_Å": 0.7, "wavenumbers_cm-1": "78i 34 35 40 48 54 57 61 64 69 72 81 84 92 94 101 106 112 125 126 130 138 142 143 154 173 175 184 198 205 212 216 228 228 236 241 244 250 258 264 273 276 278 291 301 304 324 336 342 346 357 366 370 372 376 404 410 429 453 464 469 492 517 548 563 577 631 654 671 751 757 783 792 797 812 883 891 894 895 930 934 936 941 942 947 948 964 967 972 997 998 1002 1009 1011 1058 1058 1072 1074 1086 1104 1143 1145 1149 1160 1161 1163 1166 1168 1170 1185 1188 1203 1212 1256 1277 1295 1297 1300 1310 1319 1321 1333 1341 1346 1347 1352 1360 1362 1364 1375 1380 1380 1388 1391 1402 1411 1414 1421 1422 1423 1425 1426 1428 1430 1433 1433 1436 1438 1440 1443 1444 1444 1446 1447 1452 1456 1458 1467 2654 2751 2847 2859 2862 2867 2869 2873 2884 2892 2893 2900 2902 2906 2906 2919 2922 2922 2929 2932 2935 2950 2967 2969 2971 2979 2981 2981 2985 2986 2989 2990 2994 2997 2997 2998 3003 3014 3018 3041 3043 3064 3072"}}, "notes": ["Past the top further bonds part, to give Al(CH3CH(CH2)CH3)2Cl* + Ni(CH3CH(CH2)CH3)Cl* + tmeda*, so the path doesn't end at the equation's products, and any backward rate follows only from detailed balance. ", "In rev-vdW-DF2, optB88-vdW the top lies below the reactants or the products, so the barrier is only the rise to the higher of those."], "doubts": ["Some of these results are doubtful; see the notes after them."], "notes_on_the_results": {"doubts": ["Ni(CH3CH(CH2)CH3)(tmeda)Cl* has a moment in r²SCAN+rVV10 that differs from rev-vdW-DF2's by over 2 μB, so that energy may include the slab's own magnetism."]}, "run_times": ["a search for a fragment's poses with the learned potential PET-MAD (185 atoms): 1,570 s on 16 vCPUs (AMD EPYC).", "a search for a step's saddles with the learned potential PET-MAD (211 atoms): 9,475 s on 16 vCPUs (AMD EPYC).", "rev-vdW-DF2 search for a saddle and its ends in our DFT code, with the learned potential PET-MAD choosing the steps (211 atoms): 7,923 s on 16 vCPUs (AMD EPYC).", "rev-vdW-DF2 relaxation of a slab in our DFT code (144 atoms): 128 s on 16 vCPUs (Intel Xeon).", "a run of our DFT code that needed more memory (144 atoms): 572 s on 16 vCPUs (Intel Xeon).", "rev-vdW-DF2 single point on a slab in our DFT code, with a search for lower electronic states, 2 runs (144 to 211 atoms): 305 to 515 s each on 32 vCPUs (AMD EPYC).", "r²SCAN+rVV10 single point on a slab in our DFT code, with a search for lower electronic states (144 atoms): 364 s on 16 vCPUs (Intel Xeon).", "optB88-vdW single point on a slab in our DFT code, with a search for lower electronic states (144 atoms): 301 s on 16 vCPUs (Intel Xeon).", "RPBE single point on a slab in our DFT code, with a search for lower electronic states (144 atoms): 268 s on 16 vCPUs (Intel Xeon).", "rev-vdW-DF2 single point on a slab in our DFT code, with a search for lower electronic states (144 atoms): 91 s on 16 vCPUs (Intel Xeon).", "searches for saddles and their ends with a learned potential, and not DFT (211 atoms): 24 s on one shared H100.", "rev-vdW-DF2 relaxation of a held top in our DFT code, with the learned potential PET-MAD choosing the steps (211 atoms): 523 s on 16 vCPUs (Intel Xeon).", "r²SCAN+rVV10 single point on a slab in our DFT code, with a search for lower electronic states (211 atoms): 202 s on 32 vCPUs (AMD EPYC).", "optB88-vdW single point on a slab in our DFT code, with a search for lower electronic states (211 atoms): 80 s on 32 vCPUs (AMD EPYC).", "RPBE single point on a slab in our DFT code, with a search for lower electronic states (211 atoms): 64 s on 32 vCPUs (AMD EPYC).", "rev-vdW-DF2 force constants of an adsorbate by finite differences in our DFT code, 12 runs (211 atoms): 949 to 3,577 s each on 16 vCPUs (AMD EPYC, Intel Xeon)."]}